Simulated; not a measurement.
{"formula": "IrP3O9", "space_group": "P-1", "property": "surface energy and band edges", "of": {"face": "(0 1 0)", "termination": "half a plane of O, with half a plane of Ir at 0.09 Å, half a plane of O at 0.18 Å and O at 1.11 Å beneath it as cut"}, "method": {"name": "r²SCAN on a slab, with HSE06 for the band edges that are marked so", "program": "dft", "known_error": "In our tests on ten faces, ionisation energies were on average 0.4 eV off in HSE06 and 0.8 in r²SCAN, and up to 1.1 and 1.7 too low (MgO), and seven faces' affinities 0.3 and 0.4 eV off on average, and up to 0.9 and 1.2; the surface energy is untested."}, "notes": ["The cut parts groups that share a corner in the crystal, and leaves the bridging O on only one of them. Such a face may bond again in a way that wasn't found, and lie much lower.", "The band edges given are the crystal's own.", "Broken P–O bonds may be left dangling, and a face that rebonds can have a far lower energy and other band edges.", "The surface stress is rough: in our test on one face of a metal, it went from 0.8 to 1.9 N/m with the mesh and the thickness.", "The cut isn't flat, but goes round some atoms.", "The cut breaks 5.8 Ir–O (2.04 to 2.05 Å) and 3.8 P–O (1.59 to 1.60 Å) bonds per nm², for the two new faces together.", "The slab is bare and stoichiometric. A learned potential (PET-OMat) chose its cut and starting positions, from which r²SCAN relaxed it, with its middle held. A reconstruction may have been missed.", "The remaining notes are on the crystal's structure and ground state.", "In our tests on compounds of Rh, Ir, Pd, Pt or Au with oxygen or a halogen, the gap in r²SCAN was typically 30 to 50% narrower than HSE06's, which may itself be too wide.", "With spin–orbit coupling a gap in r²SCAN is usually too narrow, so it needn't be nearer the real one than the gap without."], "caution": "Some of these results are doubtful; see the notes after them.", "structure": {"cell": {"a": 5.012, "b": 7.053, "c": 10.382, "alpha": 98.48, "beta": 92.13, "gamma": 92.15}, "sites": [["Ir", "1a", 0, 0, 0], ["Ir", "1g", 0, 0.5, 0.5], ["P", "2i", 0.2363, 0.3076, 0.2303], ["P", "2i", 0.4767, 0.0478, 0.8202], ["P", "2i", 0.4997, 0.3349, 0.6411], ["O", "2i", 0.0858, 0.2925, 0.3505], ["O", "2i", 0.0904, 0.2688, 0.1003], ["O", "2i", 0.1873, 0.0789, 0.8429], ["O", "2i", 0.2042, 0.3538, 0.6254], ["O", "2i", 0.3297, 0.8779, 0.0689], ["O", "2i", 0.3385, 0.6613, 0.4769], ["O", "2i", 0.3807, 0.5133, 0.2387], ["O", "2i", 0.452, 0.8608, 0.3062], ["O", "2i", 0.485, 0.1721, 0.2305]], "relaxed_in": "r²SCAN", "starting_structure": "a calculated one from the Materials Project", "slab": {"atoms": 156, "thickness_A": 20.9, "surface_cell": {"a": 10.02, "b": 10.38, "gamma": 87.9}}}, "values": {"surface_energy_J_per_m2": 1.17, "ionisation_energy_eV": 7.92, "electron_affinity_eV": 5.16, "ionisation_energy_hse06_eV": 8.51, "electron_affinity_hse06_eV": 4.27, "work_function_eV": 7.91, "gap_at_face_eV": 0.0, "tensile_surface_stress_averaged_over_directions_N_per_m": 0.0, "outer_atoms_move_out_from_slab_middle_A": {"O": -0.02}}, "ground_state": {"method": "r²SCAN", "program": "dft", "energy_above_hull_meV_per_atom": 0, "magnetic_order": "none"}, "notes_on_the_results": {"notes": ["Relaxing moves O atoms by up to 3.9 Å, so the values are of a face that has rearranged, and may no longer end as it was cut.", "The face has states of its own at the Fermi level. Moments or a larger reconstruction could open a gap and lower the energy.", "HSE06 was run on a mesh that is coarse for a slab with no gap, so its band edges are less sure.", "The values leave out spin–orbit coupling, which takes the crystal's gap from 2.77 to 2.62 eV, and can move both band edges."]}, "run_times": {"this_property": ["The learned potential PET-OMat, first guess at the structure, which DFT may not use (26 atoms): 10 s on 4 vCPUs (Intel Xeon).", "The learned potential PET-OMat, screening and relaxations of candidate slabs, 4 runs: from 4.5 min (at most 128 atoms, 1 face) to 16 min (at most 128 atoms, 15 faces) on 16 vCPUs (AMD EPYC), summing to 35 min.", "r²SCAN relaxation in a fixed cell, 13 runs (cell with vacuum): from 23 s (52 atoms, 8 k-points, 6 steps) to 10 min (156 atoms, 9 k-points, 11 steps) on 16 vCPUs, summing to 39 min.", "r²SCAN single point, 19 runs: from 11 s (52 atoms, 45 k-points) to 6.0 min (156 atoms, 48 k-points, cell with vacuum) on 16 vCPUs, summing to 35 min.", "HSE06 single point with band energies (26 atoms, 30 k-points, bands at 6 k-points): 38 s on 16 vCPUs (AMD EPYC).", "r²SCAN single point with band energies, 2 runs (26 atoms, bands at 1 k-point): 7 s (24 k-points) and 8 s (30 k-points) on 4 vCPUs (AMD EPYC).", "r²SCAN single point with band energies, 3 runs (156 atoms, cell with vacuum): from 4.8 min (9 k-points, bands at 14 k-points) to 9.3 min (12 k-points, bands at 17 k-points) on 16 vCPUs, summing to 19 min.", "HSE06 single point, 5 runs (cell with vacuum): from 97 s (52 atoms, 8 k-points) to 6.6 min (104 atoms, 6 k-points) on 16 vCPUs, summing to 17 min.", "Together these used 39 vCPU-hours.", "These runs were for 5 cuts of its faces together."]}}